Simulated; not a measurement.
{"formula": "Bi2RuO5", "space_group": "P2_1/c", "property": "lattice thermal conductivity", "of": {"temperature_K": 300}, "method": {"name": "harmonic phonons by finite displacements in r²SCAN", "program": "Our DFT code for the forces and phonopy 4.13 for the interpolation, with our own scripts for the force constants and sums", "known_error": "In our tests of r²SCAN, 11 of 136 crystals with a measured structure had an imaginary mode, and in 7 crystals whose lowest mode was at 20i to 73i cm⁻¹, VASP's lay within 9 cm⁻¹ of it."}, "notes": ["Wavevectors q are in the reciprocal axes of the conventional cell.", "The vibrations are calculated without spin–orbit coupling, which can shift them with such heavy atoms.", "The remaining notes are on the crystal's structure and ground state.", "The magnetic orders were compared without spin–orbit coupling, which is strong on Ru, and can change which is lowest.", "r²SCAN can choose the wrong magnetic order, or give one to a crystal that really has none."], "caution": "Some of these results are doubtful; see the notes after them.", "values": {"conductivity_W_per_m_K": null}, "structure": {"cell": {"a": 3.893, "b": 15.271, "c": 7.948, "beta": 93.95}, "sites": [["Bi", "4e", 0.1831, 0.2454, 0.3205], ["Bi", "4e", 0.2488, 0.5758, 0.8661], ["Ru", "4e", 0.2404, 0.5672, 0.4175], ["O", "4e", 0.1432, 0.172, 0.5808], ["O", "4e", 0.205, 0.5013, 0.212], ["O", "4e", 0.242, 0.6422, 0.6289], ["O", "4e", 0.2569, 0.0458, 0.063], ["O", "4e", 0.2714, 0.6774, 0.2822]], "relaxed_in": "r²SCAN", "starting_structure": "a calculated one from the Alexandria database"}, "ground_state": {"method": "r²SCAN", "program": "our DFT code", "energy_above_hull_meV_per_atom": 97, "magnetic_order": "antiferromagnetic"}, "notes_on_the_results": {"notes": ["No conductivity was calculated, since the Boltzmann equation needs every phonon to be real.", "With so small a gap the electrons are smeared by 0.15 eV, as a metal's are, which can put some of them across it.", "There are imaginary modes at 4 of the 8 wavevectors that were calculated. The lowest calculated mode is 83i cm⁻¹ at q = (1/2, 0, 1/2). It has 73% of its kinetic energy on O and 25% on Bi. O moves furthest. So the crystal would distort at 0 K, unless zero-point motion prevents it. Heat can make such a structure stable, which harmonic phonons can't show.", "The remaining notes are on the crystal's structure and ground state.", "The crystal's relaxation began in space group Pnma with 32 atoms in the primitive cell, and didn't keep that symmetry.", "The ground state's band edges weren't searched for again with spin–orbit coupling, so its gap with that may be too wide.", "Without a U, the gap in r²SCAN of a compound with moments on an open d shell can be several times too narrow."]}, "run_times": {"this_property": ["Our DFT code, r²SCAN single point, 217 runs (spin-polarised): from 2.6 min (64 atoms, 48 k-points) to 17 min (128 atoms, 24 k-points) on 16 vCPUs (AMD EPYC), summing to 39 h.", "phonopy, phonon spectrum and thermal properties from given force constants (32 atoms): 3 s on 4 vCPUs (AMD EPYC).", "phonopy, phonon density of states from given force constants (32 atoms): 2 s on 4 vCPUs (AMD EPYC).", "Together these used 621 vCPU-hours."]}}